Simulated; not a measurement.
{"formula": "Zr4ZnP", "space_group": "P4/mcc", "property": "orbital make-up of the electronic states", "method": {"name": "r²SCAN, with Löwdin's projections of the states", "program": "our DFT code", "known_error": "In our tests on 61 crystals, our DFT code and VASP agreed within 0.05 eV on a centre and 1 point on a share nine times in ten, but another choice of orbitals often changes a share by 10 to 60% of itself, and typically moves a centre by 0.1 eV, or by 0.3 for an early metal's d and 0.7 for a metal's p."}, "notes": ["Our DFT code projects the states on free atoms' orbitals, made orthogonal by Löwdin's method, and our own script averages over energy, so counts and shares are approximate.", "A shell's centre is the mean energy of the middle 80% of its filled states, over all its element's atoms, and its marks are the means around their 10% and 90% points. Its count includes its share of the bonds, so a formally empty shell has one too.", "In our tests against measurement (in arXiv:1505.05245 and arXiv:2007.11150), r²SCAN put the d states of Zn and Cd 1.6 to 3.2 eV too high.", "Energies are from the Fermi level, and states are counted down to −17 eV. A shell may have gaps between its marks, so its centre is a mean and needn't be a level. Weight in a distant band can pull a mark far out, and the centre too.", "Densities of states are of both spins, and are converged to about 5%, except beside narrow peaks and in dips. Those at the Fermi level are averaged over about 0.1 eV, so beside a steep edge they take in its tail.", "The rest of the states lies in shells that aren't named, such as most elements' outer s, or in no orbital, as between the atoms. Most metals' empty p shells aren't projected on, so their neighbours' counts and shares take in part of that weight."], "values": {"filled_shells": {"Zr 4d": {"electrons_per_atom": 3.2, "centre_eV": -1.42, "lower_mark_eV": -4.5, "upper_mark_eV": -0.3}, "Zn 3d": {"electrons_per_atom": 9.9, "centre_eV": -7.04, "lower_mark_eV": -7.3, "upper_mark_eV": -6.8}, "P 3p": {"electrons_per_atom": 3.6, "centre_eV": -4.16, "lower_mark_eV": -6.2, "upper_mark_eV": -1.7}}, "states_at_the_fermi_level_per_eV_per_atom": 0.76, "mean_states_per_eV_per_atom_in_ranges_from_the_fermi_level": {"−1.5 to 0 eV": 1.1, "−0.3 to 0 eV": 0.95, "0 to 0.3 eV": 0.59, "0 to 1.5 eV": 0.63}, "shares_at_the_fermi_level_percent": {"Zr 4d": 80, "P 3p": 3, "Zn 3d": 1, "the rest": 17}, "states_at_the_fermi_level_per_eV_per_atom_of_its_element": {"Zr 4d": 0.9, "Zn 3d": 0.026, "P 3p": 0.12}}, "structure": {"cell": {"a": 6.525, "c": 5.427}, "sites": [["Zr", "8m", 0.1626, 0.3514, 0], ["Zn", "2a", 0, 0, 0.25], ["P", "2c", 0.5, 0.5, 0.25]], "relaxed_in": "r²SCAN", "starting_structure": "a calculated one from the Alexandria database"}, "ground_state": {"method": "r²SCAN", "program": "our DFT code", "energy_above_hull_meV_per_atom": 53, "magnetic_order": "none"}, "notes_on_the_results": {"notes": ["Within 1.5 eV of the Fermi level the density of states, per eV and atom and averaged over about 0.1 eV, is highest (1.43) at −1.00 eV. It stays above half of that from −1.63 to +0.03 eV, which reaches beyond those 1.5 eV. Within 1.5 eV of the Fermi level it is lowest (0.52) at +0.20 eV."]}, "run_times": {"this_property": ["Our DFT code, r²SCAN single point with density of states (12 atoms, 252 k-points, 1,200-point k-mesh for the density of states): 19 s on 16 vCPUs (AMD EPYC)."]}}